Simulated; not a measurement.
{"what": "The passage of one Bi atom through monolayer 1H-TaS₂ with one Ta vacancy.", "series": ["Metals through monolayer 1H-TaS₂ with one Ta vacancy (the metal changes)", "Bi through openings in monolayer 1H-TaS₂ (the opening changes)", "Bi through sheets with one metal vacancy (the sheet changes)"], "method": "Plane-wave PAW DFT in our DFT code, with a smooth cutoff about 330 eV, Gaussian smearing of 0.1 eV, a dipole correction and a search for lower electronic states at each minimum and top. Structures, and every value that names no other method, are from rev-vdW-DF2 on a shifted 2×2 k-mesh, at its own lattice constant. The values of r²SCAN+rVV10, RPBE are single points at those structures, and not their own minima or saddles. RPBE has no dispersion. In our tests r²SCAN+rVV10 made cells of this sheet magnetic with no guest, which is probably false and makes that method's values noisy. Each value under energies includes the change that rev-vdW-DF2 gave on a shifted 4×4 k-mesh. The periodic cell is neutral, with one guest, and the sheet free-standing, with no substrate, metal film or field. Energies are static, with no zero-point or thermal terms, and with collinear spin and no spin–orbit coupling.", "search": "The learned potential PET-MAD-S 1.6 proposed the structures: it dropped the atom on up to ten spots of each face (or of one, where they're alike) and put it at 16 random places in the sheet, all within 2.5 Å of the defect's middle, and relaxed 7 ways through, of which 2 had their minima relaxed in DFT. The minima and tops given here were then relaxed in rev-vdW-DF2, with every atom free and the cell fixed, the tops by a climbing elastic band. The atom was also dropped into the widest channel in rev-vdW-DF2 itself. The path is the lowest over all those hops, which may be joined through copies by symmetry. Hops that looked far lower than the highest weren't climbed. No path was tried on which the atom stays behind in place of one of the sheet's, so a lower route may exist. The landings and the path were chosen on the coarser k-mesh. In choosing the deepest minimum, one more within 0.15 eV of the lowest was also compared on the finer one.", "lab_check": "The barriers are unchecked, as we found no measured one for a metal's passage through a known opening. Against related measurements, mostly on supported sheets or bulk crystals, r²SCAN+rVV10 missed two of our marks. Taking a top under the free atom's energy plus 0.3 eV as passable, it gave 4 of 5 reported outcomes (3 of them inferred with DFT's help), but not the only one that was blocked, Au at bilayer silica. For K on graphene it gave a binding 46% (0.46 eV) stronger, and a height just over 7% lower, than those on graphite, against marks of 25% and 7%. It met our marks on 6 bond lengths in graphene's holes (1.2% off on average; 4 are EXAFS fits of N-doped carbon powders) and on adatoms' sites and magnetism (5 of 6 right, but not Co's site).", "known_errors": "The search can miss a lower path or minimum. A second one, with other random starts and twice the effort, moved 5 of 58 random cases' barriers by over 0.1 eV: one down by 0.4 eV (53%), and four up by 8 to 14%. Another learned potential led DFT to a barrier over 0.1 eV lower in 2 of 27 (by 4 to 5%), and to such a deeper minimum in 1 of 28 (by 7% of its binding). Cells about twice as large moved 10 barriers by 0.05 eV on average (1.5% of their mean, but 45% of the smallest), and their binding energies by up to 7%, though the cases that depend most on the k-mesh weren't among them. In 4 cases VASP, on the same structures, differed by up to 0.02 eV in the barrier (at most 8%) and up to 0.13 eV in the binding energy (29% of that one).", "definitions": "A minimum counts if the guest has pulled none of the sheet's atoms from its place and lies within 3.3 Å of the defect's axis, or else only where no other was found. A landing is the lowest such one that an atom dropped from that side relaxed into, which can lie within the sheet, or at which the proposed paths stopped at over 2.1 Å from the middle on that side, if the way from there has the same top. A barrier is the path's top over that landing, so it leaves out the energy to get away again afterwards. The binding energy is the free atom's and the empty sheet's, less that of the deepest minimum that counts, which needn't lie on the path. A height is over the sheet's middle plane, as that lies about the atom. The solid metal is rhombohedral Bi.", "empty_sheet": {"cell": "S32Ta15", "unstrained_lattice_constant_A": 3.325, "faces_are_alike": true, "widest_straight_channel_radius_to_the_nuclei_A": 1.86, "cell_moment_muB": {"rev-vdW-DF2": 0.0, "r²SCAN+rVV10": 0.96, "RPBE": 0.0}, "work_function_of_the_upper_face_eV": 5.86, "about": "This is the lowest form that was found from starts near the plain cut. One whose atoms have hopped to other sites could be lower.", "largest_move_as_the_opening_relaxed_A": 0.86}, "free_atom_moment_muB": {"rev-vdW-DF2": 3.0, "r²SCAN+rVV10": 3.0, "RPBE": 3.0}, "outcome": "In rev-vdW-DF2 the opening holds the atom 1.8 eV more tightly than the perfect sheet does, so getting away costs more than passing.", "energies": {"barrier_from_above_eV": {"rev-vdW-DF2": 1.07, "r²SCAN+rVV10": 1.18, "RPBE": 1.26}, "binding_energy_eV": {"rev-vdW-DF2": 4.13, "r²SCAN+rVV10": 3.97, "RPBE": 3.41}, "top_over_the_free_atom_eV": {"rev-vdW-DF2": -3.06, "r²SCAN+rVV10": -2.78, "RPBE": -2.15}, "deepest_minimum_over_the_solid_metal_eV": {"rev-vdW-DF2": -1.35}, "top_over_the_solid_metal_eV": {"rev-vdW-DF2": -0.28}, "deepest_minimum_over_an_adatom_on_the_perfect_sheet_eV": {"rev-vdW-DF2": -1.76, "r²SCAN+rVV10": -2.34, "RPBE": -1.97}, "top_over_an_adatom_on_the_perfect_sheet_eV": {"rev-vdW-DF2": -0.69, "r²SCAN+rVV10": -1.16, "RPBE": -0.71}}, "agreement": {"barrier_from_above": "The 3 functionals span 0.19 eV (18% of rev-vdW-DF2's value), and agree on the sign.", "binding_energy": "The 3 functionals span 0.72 eV (17% of rev-vdW-DF2's value), and agree on the sign.", "top_over_the_free_atom": "The 3 functionals span 0.91 eV (30% of rev-vdW-DF2's value), and agree on the sign."}, "rates": {"about": "log₁₀ of the passages a second of an atom at the upper landing, by Arrhenius's law with an assumed, and not calculated, attempt frequency of 10¹³ per second. It leaves out getting away on the far side, and the atom's leaving by easier ways.", "at_100_C": {"rev-vdW-DF2": -1.5, "r²SCAN+rVV10": -2.9, "RPBE": -4.0, "spread_in_decades": 2.6}, "at_400_C": {"rev-vdW-DF2": 5.0, "r²SCAN+rVV10": 4.2, "RPBE": 3.6, "spread_in_decades": 1.4}}, "landing_from_above": {"height_A": 2.68, "nearest_neighbours_A": {"S": [2.56, 2.56, 2.56]}, "guest_hirshfeld_moment_muB": 0.0, "guest_bader_charge_e": 1.07, "sheet_bonds_opened": ["S–S from 2.12 to 3.32 Å", "S–S from 2.13 to 3.30 Å"], "largest_move_of_a_sheet_atom_A": 1.29, "cell_moment_muB": {"rev-vdW-DF2": 0.0, "r²SCAN+rVV10": 2.0, "RPBE": 0.0}, "work_function_of_the_upper_face_eV": 5.47}, "top_of_the_path": {"height_A": 1.47, "nearest_neighbours_A": {"S": [2.57, 2.59, 2.59, 2.76]}, "guest_hirshfeld_moment_muB": 0.0, "guest_bader_charge_e": 1.14, "sheet_bonds_opened": ["S–S from 2.12 to 3.34 Å", "S–S from 2.13 to 3.35 Å"], "largest_move_of_a_sheet_atom_A": 1.25, "cell_moment_muB": {"rev-vdW-DF2": 0.0, "r²SCAN+rVV10": 0.65, "RPBE": 0.39}, "work_function_of_the_upper_face_eV": 5.7, "energy_of_bending_the_sheet_alone_eV": 1.77}, "path": {"about": "From above to below, in rev-vdW-DF2, without the finer mesh. Energies count from the landing from above, and the images' include the smearing's entropy.", "steps": [{"minimum_eV": 0.0, "height_A": 2.68, "nearest_neighbours_A": {"S": [2.56, 2.56, 2.56]}}, {"hop": "climbed", "top_eV": 1.07, "images_height_A": [2.68, 2.45, 1.47, 0.92, 0.46, -0.01], "images_eV": [0.0, 0.29, 1.06, 0.56, 0.15, 0.08], "images_cell_moment_muB": [0, 0, 0, 0, 0, 0]}, {"minimum_eV": 0.1, "height_A": -0.01, "nearest_neighbours_A": {"S": [2.71, 2.71, 2.72, 2.72, 2.72, 2.73], "Ta": [3.42, 3.42, 3.42, 3.42, 3.42, 3.42]}}, {"hop": "a copy of another by symmetry", "top_eV": 1.07, "images_height_A": [0.01, -0.46, -0.92, -1.47, -2.45, -2.68], "images_eV": [0.08, 0.15, 0.56, 1.06, 0.29, 0.0], "images_cell_moment_muB": [0, 0, 0, 0, 0, 0]}, {"minimum_eV": 0.0, "height_A": -2.68, "nearest_neighbours_A": {"S": [2.56, 2.56, 2.56]}}], "crosses_this_far_from_the_axis_A": 0.0}, "structures": {"about": "Cartesian positions in Å, from rev-vdW-DF2, of the guest and of 24 of the sheet's atoms about its way.", "cell": [[13.302, 0.0, 0.0], [-6.651, 11.52, 0.0], [0.0, 0.0, 17.0]], "empty": ["S 1.64 -0.95 1.35", "S 1.39 -0.86 -0.76", "Ta -1.85 3.03 -0.14", "S -0.05 1.65 0.78", "S 0.00 1.89 -1.33", "S -1.63 4.79 1.53", "Ta 1.71 -3.12 0.14", "S 3.33 -3.81 -1.53", "Ta 3.54 0.04 0.10", "Ta 1.81 3.04 -0.10", "S 3.31 1.97 1.58", "S 3.36 1.88 -1.58", "S -4.95 -0.94 1.52", "S -5.04 -0.95 -1.57", "S -3.35 -3.88 1.56", "S -3.30 -3.82 -1.52", "Ta -3.27 -0.07 -0.10", "S -1.78 -1.04 1.64", "S -1.80 -1.02 -1.65", "S -3.28 1.90 1.48", "S -3.36 1.91 -1.67", "Ta -1.69 -2.81 0.10", "S -0.03 -3.86 1.66", "S 0.01 -3.79 -1.48"], "landing_from_above": ["Bi 0.00 0.00 2.79", "S 2.06 -1.19 1.84", "S 1.62 -0.94 -1.44", "Ta -1.61 2.91 -0.02", "S 0.00 2.38 1.85", "S 0.00 1.87 -1.41", "S -1.70 4.85 1.55", "Ta 1.72 -2.84 -0.03", "S 3.32 -3.85 -1.60", "Ta 3.32 -0.06 -0.02", "Ta 1.62 2.91 -0.02", "S 3.30 1.90 1.51", "S 3.29 1.90 -1.54", "S -5.05 -0.95 1.54", "S -4.99 -0.95 -1.60", "S -3.35 -3.90 1.54", "S -3.32 -3.85 -1.60", "Ta -3.33 -0.06 -0.02", "S -2.06 -1.19 1.84", "S -1.62 -0.94 -1.43", "S -3.30 1.90 1.51", "S -3.30 1.90 -1.54", "Ta -1.72 -2.85 -0.02", "S 0.00 -3.81 1.51", "S 0.00 -3.81 -1.55"], "top_of_the_path": ["Bi -0.19 -0.11 1.71", "S 2.17 -1.19 1.72", "S 1.68 -0.97 -1.57", "Ta -1.60 2.94 -0.05", "S 0.05 2.47 1.72", "S -0.01 1.95 -1.59", "S -1.70 4.87 1.48", "Ta 1.75 -2.86 -0.04", "S 3.28 -3.86 -1.68", "Ta 3.34 -0.09 -0.19", "Ta 1.59 2.94 -0.20", "S 3.27 1.89 1.36", "S 3.34 1.93 -1.68", "S -5.20 -1.02 1.66", "S -4.85 -0.96 -1.51", "S -3.48 -3.99 1.66", "S -3.26 -3.72 -1.52", "Ta -3.46 -0.03 0.29", "S -2.38 -1.37 2.18", "S -1.32 -0.76 -0.72", "S -3.28 1.98 1.64", "S -3.28 1.81 -1.45", "Ta -1.75 -2.97 0.28", "S 0.07 -3.83 1.64", "S -0.07 -3.73 -1.45"]}, "run_times": ["relaxation with rev-vdW-DF2 in our DFT code (3 atoms): 9 s on 8 vCPUs (AMD EPYC).", "starting structures, relaxed by the learned potential PET-MAD-S 1.6 (47 atoms): 48 s on 4 vCPUs (AMD EPYC).", "rev-vdW-DF2 relaxations in our DFT code, with searches for lower electronic states, 25 runs (47 to 48 atoms): 83 to 322 s each on 16 vCPUs (AMD EPYC).", "a search for resting places and paths, by the learned potential PET-MAD-S 1.6 (48 atoms): 458 s on 8 vCPUs (Intel Xeon).", "rev-vdW-DF2 climbing elastic band in our DFT code, with a search for lower electronic states at its top, 2 runs (48 atoms): 248 to 384 s each on 16 vCPUs (AMD EPYC, Intel Xeon).", "single points in our DFT code, with searches for lower electronic states, by rev-vdW-DF2, r²SCAN+rVV10, RPBE, 5 runs (1 to 48 atoms): 38 to 1,747 s each on 16 vCPUs (AMD EPYC, AMD EPYC 9755).", "single points in our DFT code, with searches for lower electronic states, by rev-vdW-DF2 (47 atoms): 169 s on 16 vCPUs (AMD EPYC).", "rev-vdW-DF2 relaxation of the solid metal in our DFT code (2 atoms): 13 s on 8 vCPUs (Intel Xeon)."]}